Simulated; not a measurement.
{"formula": "Zr6GaBi2", "space_group": "P-62m", "property": "phonon-limited electrical resistivity", "method": {"name": "Harmonic phonons and their coupling to the electrons by linear response in r²SCAN, without spin–orbit coupling, and then the Boltzmann equation, whose result our own script scales to the converged plasma energy", "program": "dft", "known_error": "In our tests it gave 0.35 to 1.6 times the measured resistivities of 37 compounds, and typically 0.85 times."}, "notes": ["The mesh of phonons stands for a supercell 12 Å wide. The electrons' smearing of 0.4 eV, with which the phonons were calculated, can hide a weak charge-density wave. For the sums over the Fermi surface, the phonons and their coupling were interpolated onto a much denser mesh.", "The resistivity that is given without an axis is the inverse of the conductivity's mean over directions, the mean free path is a mean too, and the plasma energy a root mean square.", "Spin–orbit coupling is left out, which may matter with Bi.", "In our tests on 20 superconductors, λ in r²SCAN was typically 1.5 times the value inferred from experiment."], "caution": "Some of these results are doubtful; see the notes after them.", "structure": {"cell": {"a": 7.709, "c": 3.996}, "sites": [["Zr", "3f", 0.3941, 0, 0], ["Zr", "3g", 0.7613, 0, 0.5], ["Ga", "1a", 0, 0, 0], ["Bi", "2d", "1/3", "2/3", 0.5]], "relaxed_in": "r²SCAN", "starting_structure": "a calculated one from the Open Quantum Materials Database"}, "values": {"resistivity_300K_microohm_cm": 58, "resistivity_by_axis_300K_microohm_cm": {"a": 120, "c": 28}, "resistivity_rise_300K_percent_per_K": 0.36, "resistivity_77K_microohm_cm": 9.2, "resistivity_of_8nm_wire_along_best_of_three_axes_300K_microohm_cm": 45, "current_weighted_mean_free_path_300K_nm": 8.6, "drude_lifetime_300K_fs": 25, "electronic_thermal_conductivity_by_wiedemann_franz_300K_W_per_m_K": 13, "plasma_energy_eV": 1.8, "plasma_energy_by_axis_eV": {"a": 1.3, "c": 2.6}, "root_mean_square_fermi_speed_1e6_m_per_s": 0.28, "states_of_both_spins_at_fermi_level_per_eV_per_atom": 0.37, "electron_phonon_coupling_lambda": 0.2, "transport_electron_phonon_coupling": 0.19, "phonon_energy_below_which_half_of_the_transport_coupling_lies_meV": 18, "phonon_energy_below_which_half_of_the_resistivity_at_77K_lies_meV": 14}, "ground_state": {"method": "r²SCAN", "program": "dft", "energy_above_hull_meV_per_atom": 0, "magnetic_order": "none"}, "notes_on_the_results": {"notes": ["In μΩ cm, the resistivity is 1207 times the transport coupling, λ_tr, over the square of the plasma energy in eV, times 0.96 for how fully 300 K excites the phonons, and times 0.90 for the rest: the current favours the states that scatter least, and the bands change within kT of the Fermi level. The rise with temperature and the value at 77 K are by Ziman's formula, which at 77 K lay 10 to 80% above the full Boltzmann equation in our tests.", "The wire is a square one along c, the best of three directions at right angles, whose walls scatter every electron diffusely. Wires in other directions may differ: in our two tests on cubic metals, they gave up to 7% more in NiAl, and about twice as much in ReO₃.", "The mean free path isn't scaled to the converged plasma energy, and its convergence with the mesh for the Fermi surface wasn't checked. With an eighth of the points on the mesh for the Fermi surface, the resistivity comes out within 1%, and the wire's differs by 1%. The full mesh's density of states is within 3% of the converged one. The phonons' own mesh wasn't refined. At q = (0, 0, 0.5) and q = (0.5, 0, 0.5) in the reciprocal axes of the cell that is given, where a distortion would double the primitive cell, the phonons are merely interpolated, so an instability there could be missed."]}, "run_times": {"this_property": ["r²SCAN single point, 2 runs (9 atoms): 12 s (54 k-points) and 38 s (637 k-points) on 4 vCPUs (Intel Xeon).", "r²SCAN relaxation (9 atoms, 250 k-points, 2 steps): 31 s on 4 vCPUs (Intel Xeon).", "r²SCAN DFPT electron–phonon coupling with its ground state, Boltzmann resistivity and Eliashberg equations (9 atoms, 324 k-points, 12-point q-mesh, 6,144-point fine k- and q-mesh): 11 min on 60 vCPUs (Intel Xeon).", "Together these used 12 vCPU-hours."]}}